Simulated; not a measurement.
{"formula": "ErRuGe", "space_group": "Pnma", "property": "orbital make-up of the electronic states", "method": {"name": "r²SCAN, with Löwdin's projections of the states", "program": "our DFT code", "known_error": "In our tests on 61 crystals, our DFT code and VASP agreed within 0.05 eV on a centre and 1 point on a share nine times in ten, but another choice of orbitals often changes a share by 10 to 60% of itself, and typically moves a centre by 0.1 eV, or by 0.3 for an early metal's d and 0.7 for a metal's p."}, "notes": ["Our DFT code projects the states on free atoms' orbitals, made orthogonal by Löwdin's method, and our own script averages over energy, so counts and shares are approximate.", "A shell's centre is the mean energy of the middle 80% of its filled states, over all its element's atoms, and its marks are the means around their 10% and 90% points. Its count includes its share of the bonds, so a formally empty shell has one too.", "Energies are from the Fermi level, and states are counted down to −12 eV, or −17 for Er 5d, Ge 4s and Ge 4p. A shell may have gaps between its marks, so its centre is a mean and needn't be a level. Weight in a distant band can pull a mark far out, and the centre too.", "Densities of states are of both spins, and are converged to about 5%, except beside narrow peaks and in dips. Those at the Fermi level are averaged over about 0.1 eV, so beside a steep edge they take in its tail.", "The rest of the states lies in shells that aren't named, such as most elements' outer s, or in no orbital, as between the atoms. Most metals' empty p shells aren't projected on, so their neighbours' counts and shares take in part of that weight.", "The d shell of Er is wide enough to take in part of the neighbours' states, so its weight in the filled states and at the Fermi level can be too high.", "The remaining notes are on the crystal's structure and ground state.", "A real form can lie above another if it is made at high pressure or temperature. DFT can also misrank two forms, as r²SCAN puts rutile above anatase, and hcp Co above bcc.", "Er is calculated as trivalent, with its 4f electrons held in the core, so their moment and levels are left out. Its PAW file is pslibrary's, regenerated with an added f projector that was set by agreement with VASP."], "structure": {"cell": {"a": 6.957, "b": 4.379, "c": 7.157}, "sites": [["Er", "4c", 0.0139, 0.25, 0.1925], ["Ru", "4c", 0.3453, 0.25, 0.937], ["Ge", "4c", 0.2035, 0.25, 0.6066]], "relaxed_in": "r²SCAN", "starting_structure": "a calculated one from the Materials Project"}, "values": {"filled_shells": {"Er 5d": {"electrons_per_atom": 2.1, "centre_eV": -2.39, "lower_mark_eV": -7.2, "upper_mark_eV": -0.3}, "Ru 4d": {"electrons_per_atom": 7.5, "centre_eV": -2.06, "lower_mark_eV": -4.1, "upper_mark_eV": -0.6}, "Ge 4s": {"electrons_per_atom": 1.3, "centre_eV": -9.13, "lower_mark_eV": -9.8, "upper_mark_eV": -6.3}, "Ge 4p": {"electrons_per_atom": 2.8, "centre_eV": -3.21, "lower_mark_eV": -4.7, "upper_mark_eV": -0.7}}, "states_at_the_fermi_level_per_eV_per_atom": 0.75, "mean_states_per_eV_per_atom_in_ranges_from_the_fermi_level": {"−1.5 to 0 eV": 0.97, "−0.3 to 0 eV": 0.91, "0 to 0.3 eV": 0.44, "0 to 1.5 eV": 0.42}, "shares_at_the_fermi_level_percent": {"Ru 4d": 40, "Er 5d": 31, "Ge 4p": 22, "Ge 4s": 1, "the rest": 6}, "states_at_the_fermi_level_per_eV_per_atom_of_its_element": {"Er 5d": 0.69, "Ru 4d": 0.9, "Ge 4s": 0.024, "Ge 4p": 0.49}}, "ground_state": {"method": "r²SCAN", "program": "our DFT code", "energy_above_hull_meV_per_atom": 47, "magnetic_order_without_4f_moments": "none"}, "notes_on_the_results": {"notes": ["Within 1.5 eV of the Fermi level the density of states, per eV and atom and averaged over about 0.1 eV, is highest (1.37) at −1.35 eV. It stays above half of that from −2.38 to +0.03 eV, which reaches beyond those 1.5 eV. Within 1.5 eV of the Fermi level it is lowest (0.33) at +0.25 eV.", "The remaining notes are on the crystal's structure and ground state.", "The crystal lies 47 meV per atom above another structure of this formula, one built by analogy with a form of HoRuGe, in space group I4/mmm."]}, "run_times": {"this_property": ["Our DFT code, r²SCAN single point with density of states (12 atoms, 200 k-points, 1,350-point k-mesh for the density of states): 40 s on 16 vCPUs (AMD EPYC)."]}}